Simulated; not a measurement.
{"formula": "CeS", "space_group": "Fm-3m", "property": "the elastic constants, and the bulk, shear and Young's moduli", "method": {"name": "small strains, starting from the crystal as relaxed in vdW-DF2", "program": "VASP 6.6.1", "run_in": "vdW-DF2", "as_run": ["VASP strained the relaxed crystal, in vdW-DF2."], "in_general": "The cell is strained slightly along each independent direction, its atoms are relaxed, and the elastic constants are read from the stresses, in the ground state's own method and magnetic order. The moduli are Hill's means for a dense polycrystal at 0 K. They say how a perfect crystal gives at first, and nothing of when it yields or breaks. Our DFT code, VASP or ABINIT gives the forces and stresses, and our own scripts fit the constants to them. Outside our DFT code they also relax the atoms, and they correct VASP's stress for its cutoff.", "caveats": ["The ground state's runs didn't search the filling of the open d or f shell, so a state of lower energy, perhaps with a gap, may have been missed."]}, "notes": ["VASP strained the relaxed crystal, in vdW-DF2."], "values": {"bulk_modulus_in_GPa": 61, "shear_modulus_in_GPa": 40, "Young's_modulus_in_GPa": 99}, "structure": {"cell": {"a": 5.967}, "sites": [["Ce", "4a", 0, 0, 0], ["S", "4b", 0.5, 0.5, 0.5]], "relaxed_in": "vdW-DF2", "starting_structure": "a measured one from the Crystallography Open Database"}, "notes_on_the_results": {"notes": ["Elastic constants in GPa (atoms relaxed under strains of about 2%, averaged over magnetic domains): C₁₁ = 160, C₁₂ = 12.0, C₄₄ = 25.9.", "A polycrystal, by Hill's mean: bulk modulus 61.3 GPa, shear modulus 40.1 GPa, Young's modulus 98.8 GPa, Poisson's ratio 0.23."]}, "run_times": {"this_calculation": ["The learned potential PET-OMat, finite-difference Hessian to precondition DFT's relaxation, 5 runs (4 atoms): 1 s each on 4 vCPUs (AMD EPYC), summing to 5 s.", "VASP, vdW-DF2 relaxation in a fixed cell for the elastic constants, 5 runs (4 atoms, 4,212 k-points, spin-polarised, 1 step): 7.4 to 86 min each on 16 vCPUs, summing to 3.2 h.", "Together these used 52 vCPU-hours."]}}